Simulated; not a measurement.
{"formula": "SrGa2Sn", "space_group": "Pnma", "property": "Mössbauer parameters", "of": {"nucleus": "119Sn"}, "method": {"name": "r²SCAN", "program": "dft", "known_error": "In our tests its isomer shifts missed 27 measured ones by 0.12 mm/s on average, and its splittings were typically a quarter off, and too large for tin(II)."}, "notes": ["The parameters are for atoms at rest. Velocities are for the γ ray of 23.87 keV. The splitting has the sign of eQVzz, for the excited level's tabulated quadrupole moment Q of −132 mb (Stone, IAEA, INDC(NDS)-0833, 2021).", "The isomer shift is against CaSnO₃ or SnO₂, from the density at the nucleus by a straight line that is fitted to the measured shifts of 27 sites. How well it ranks similar crystals hasn't been tested.", "Spin–orbit coupling is left out, which can move the gradients at and beside Sn. In our tests it moved some heavy elements' by next to nothing, and Bi's in Bi₂Se₃ by over half."], "structure": {"cell": {"a": 7.489, "b": 4.672, "c": 11.609}, "sites": [["Sr", "4c", 0.1347, 0.25, 0.1357], ["Ga", "4c", 0.032, 0.25, 0.6601], ["Ga", "4c", 0.1775, 0.25, 0.8541], ["Sn", "4c", 0.1503, 0.25, 0.432]], "relaxed_in": "r²SCAN", "starting_structure": "a calculated one from the Alexandria database"}, "values": {"sites": {"Sn": {"isomer_shift_mm_per_s": 2.17, "quadrupole_splitting_mm_per_s": -0.85, "Vzz_1e21_V_per_m2": 10.1, "asymmetry": 0.33, "Vzz_axis": "along b"}}}, "ground_state": {"method": "r²SCAN", "program": "dft", "energy_above_hull_meV_per_atom": 68, "magnetic_order": "none"}, "notes_on_the_results": {"notes": ["By Löwdin's projections, Sn's valence shell holds 1.30 s and 2.49 p electrons, of which the p orbital along the axis of Vzz holds 0.73 electrons, and the two across it 0.88 each on average. These counts move charge from anions to cations, so they compare only between sites with like neighbours, and to about 0.03 electron. In our tests an imbalance of under 0.2 electron followed the gradient poorly. In a few test crystals an s electron was worth about +3.6 mm/s of shift, and a p electron −0.4."]}, "run_times": {"this_property": ["r²SCAN single point with electric field gradients, 2 runs (16 atoms): 23 s (240 k-points) and 61 s (462 k-points) on 16 vCPUs (Intel Xeon).", "r²SCAN single point (16 atoms, 240 k-points): 39 s on 16 vCPUs (Intel Xeon).", "Together these used 33 vCPU-minutes."]}}